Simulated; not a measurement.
{"material": "amorphous NbScO₄ on GaN", "family": "amorphous insulators on GaN and silicon carbide", "design": {"channel": "GaN", "host": "Sc", "guest": "Nb", "share": 0.5, "nitrogen": 0}, "what": "one cell of amorphous NbScO₄", "formula": "Nb17Sc17O68", "method": "Quenched from the melt with the learned potential PET-MAD, which also gave the vibrations, and relaxed with its cell in r²SCAN (our DFT code). The gap with vibrations is from one snapshot, so its difference from the gap at rest is noisy. A gap is at Γ. It passes over one filled level for every 20 anions, and up to as many empty ones that are spread over fewer than ten atoms. The number of empty levels that are passed over is 0 in r²SCAN, 0 in HSE06, and in dielectric-dependent PBE0 0 at rest and 1 in the snapshot. So those four gaps may not all end on the same level. With no empty level passed over in each, and the same filled ones, the gaps would be 3.69, 4.75, 5.48 and 5.19 eV. Our DFT code is version 0.2.0, and VASP is version 6.6.1, in our patched build r10. PET-MAD gives forces in two ways, as the gradient of its energy and by a quicker direct prediction, which needn't agree with it. This cell was quenched with the gradient, and the glasses in the method's own check against measurements with the direct forces. The optical permittivity is from r²SCAN in VASP.", "check_against_measurements": {"summary": "Barriers for holes were compared with 18 photoemission values from three groups, mostly of simple oxides on GaN. A change of insulator within one group's values was 0.63 eV off, against 1.03 eV for predicting no change, but among the metal oxides alone it was hardly better than predicting no change. Barriers for electrons failed the same check (1.6 eV off, no better than no change), and oxynitrides, the interface's own dipole and the other properties are unchecked.", "properties": {"barrier for holes": {"bar": "missed, with an error in a change of 0.63 eV, where 0.5 was allowed and predicting no change gives 1.03", "least_change_taken_as_resolved": "0.65 eV"}}, "failed": {"barrier for electrons": "an error in a change of 1.63 eV, against a bar of 0.50 and 1.60 for predicting no change"}}, "known_limit": "Against 12 measured cases on GaN and SiC, ten of this method's conduction edges were within about 0.8 eV, as often high as low. MgO's was about 3 eV too low, and that of an oxide of Al and Ti 1.5 eV too high. So a change in the barrier for electrons between insulators was no better than predicting none.", "caveats": ["By our own rule, a cell is partly crystallised if its cations' strongest Bragg peak is over half a perfect crystal's. Glassy ones have 0.15 to 0.4 of it, and some lie between.", "The hybrid's gaps of these glasses can miss those of real films by about 2 eV either way. Silica's is 9.9 eV against a measured 8.9 (Afanas'ev and Stesmans, 2000), and MgO's barriers on GaN are 2.3 eV for holes and 0.1 for electrons, against a measured 1.2 and 2.8 (Supardan and colleagues, 2019)."], "quench_ps": 13.8, "partly_crystallised": false, "density_g_cm3": 3.955, "optical_permittivity_zz": 4.081, "gap_ev": {"r2scan": 3.691, "hse06": 4.754, "dielectric_dependent_pbe0": 5.479, "dielectric_dependent_pbe0_with_vibrations": 5.326}, "cations": {"Nb": {"anions_around": 5.471, "median_bond_angstrom": 1.961}, "Sc": {"anions_around": 5.882, "median_bond_angstrom": 2.108}}, "largest_force_left_ev_angstrom": 0.03, "structure_from_learned_potential": {"lattice_angstrom": [[11.305, 0.0, 0.0], [0.0, 11.305, 0.0], [0.0, 0.0, 11.305]], "sites_fractional": [["O", 0.7122, 0.1634, 0.6673], ["O", 0.036, 0.1637, 0.3595], ["O", 0.6965, 0.388, 0.0212], ["O", 0.9795, 0.9436, 0.4448], ["Sc", 0.2415, 0.6653, 0.2588], ["O", 0.3327, 0.107, 0.861], ["O", 0.5196, 0.4655, 0.7549], ["O", 0.929, 0.0391, 0.6674], ["O", 0.5116, 0.8439, 0.1439], ["Sc", 0.8796, 0.886, 0.5862], ["Nb", 0.4637, 0.4802, 0.2285], ["Nb", 0.8613, 0.676, 0.7713], ["O", 0.1615, 0.7326, 0.9766], ["O", 0.2703, 0.1585, 0.5924], ["Nb", 0.4221, 0.5931, 0.4839], ["O", 0.8275, 0.2436, 0.3809], ["O", 0.5236, 0.653, 0.587], ["Nb", 0.101, 0.1687, 0.9628], ["Sc", 0.679, 0.3581, 0.4145], ["O", 0.9109, 0.5461, 0.6652], ["O", 0.6941, 0.4054, 0.5827], ["O", 0.802, 0.6176, 0.1139], ["O", 0.146, 0.311, 0.2423], ["O", 0.1121, 0.5719, 0.1608], ["Nb", 0.1683, 0.8848, 0.0297], ["O", 0.8225, 0.099, 0.8918], ["Nb", 0.1905, 0.1421, 0.269], ["Sc", 0.361, 0.6947, 0.9745], ["O", 0.9821, 0.1576, 0.0686], ["O", 0.5052, 0.252, 0.6283], ["O", 0.1109, 0.0027, 0.9197], ["O", 0.0253, 0.4454, 0.4507], ["O", 0.345, 0.5985, 0.8256], ["O", 0.3414, 0.1656, 0.3338], ["Sc", 0.0495, 0.8757, 0.2911], ["Nb", 0.0065, 0.428, 0.6104], ["O", 0.3506, 0.5856, 0.1168], ["Nb", 0.5942, 0.9927, 0.0981], ["Sc", 0.5072, 0.1921, 0.2617], ["Sc", 0.8659, 0.0117, 0.0562], ["Sc", 0.6431, 0.7257, 0.0888], ["O", 0.6077, 0.3564, 0.239], ["Nb", 0.1612, 0.7621, 0.5596], ["O", 0.2406, 0.8982, 0.5894], ["O", 0.7295, 0.8861, 0.0653], ["Sc", 0.2182, 0.4276, 0.1359], ["Sc", 0.5996, 0.0869, 0.5446], ["Nb", 0.3127, 0.4763, 0.7192], ["Sc", 0.5457, 0.6432, 0.7783], ["O", 0.1369, 0.7431, 0.3968], ["O", 0.3335, 0.8819, 0.9616], ["O", 0.541, 0.2466, 0.868], ["O", 0.7587, 0.0071, 0.4853], ["O", 0.938, 0.7304, 0.2685], ["O", 0.5355, 0.6871, 0.9541], ["O", 0.5866, 0.2069, 0.4193], ["O", 0.8904, 0.3876, 0.1762], ["O", 0.3681, 0.4472, 0.5687], ["O", 0.6698, 0.7601, 0.2962], ["O", 0.7736, 0.511, 0.3428], ["O", 0.3156, 0.5061, 0.3165], ["O", 0.766, 0.3209, 0.8126], ["Sc", 0.9796, 0.3331, 0.3194], ["Nb", 0.8022, 0.6775, 0.3493], ["O", 0.5277, 0.4937, 0.3945], ["Sc", 0.3118, 0.0207, 0.4831], ["O", 0.4831, 0.1326, 0.0857], ["O", 0.458, 0.8068, 0.7644], ["O", 0.0201, 0.7644, 0.6426], ["O", 0.8102, 0.8262, 0.7373], ["O", 0.022, 0.2219, 0.8323], ["O", 0.2073, 0.8287, 0.1892], ["O", 0.397, 0.7213, 0.3699], ["O", 0.4656, 0.038, 0.6881], ["O", 0.0025, 0.8719, 0.0933], ["O", 0.4763, 0.9658, 0.4633], ["O", 0.719, 0.1126, 0.0944], ["O", 0.883, 0.0053, 0.2442], ["O", 0.565, 0.9814, 0.9208], ["O", 0.2011, 0.073, 0.1208], ["Nb", 0.8805, 0.077, 0.3874], ["Sc", 0.3962, 0.2429, 0.9766], ["O", 0.3972, 0.3505, 0.141], ["O", 0.9368, 0.2845, 0.6259], ["O", 0.8185, 0.7317, 0.497], ["O", 0.2684, 0.6394, 0.5906], ["Nb", 0.4351, 0.9474, 0.8343], ["O", 0.9352, 0.6705, 0.9146], ["Nb", 0.6296, 0.343, 0.7167], ["Nb", 0.3756, 0.1869, 0.7091], ["Sc", 0.6956, 0.2255, 0.9527], ["Nb", 0.747, 0.4602, 0.1534], ["O", 0.5858, 0.5707, 0.1658], ["O", 0.3278, 0.3299, 0.7992], ["O", 0.576, 0.023, 0.2636], ["O", 0.2116, 0.2964, 0.0046], ["Nb", 0.8673, 0.1641, 0.743], ["O", 0.147, 0.451, 0.6998], ["O", 0.1888, 0.9949, 0.3535], ["Sc", 0.9853, 0.6795, 0.0855], ["Sc", 0.521, 0.8577, 0.3287], ["O", 0.7169, 0.6117, 0.7997]]}, "structure_after_r2scan": {"lattice_angstrom": [[11.111, 0.135, -0.08], [0.135, 11.257, -0.045], [-0.08, -0.045, 11.522]], "sites_fractional": [["O", 0.7124, 0.1634, 0.6685], ["O", 0.0364, 0.1628, 0.3556], ["O", 0.6911, 0.388, 0.0217], ["O", 0.9818, 0.9461, 0.4466], ["Sc", 0.2398, 0.6656, 0.2607], ["O", 0.3276, 0.1085, 0.8622], ["O", 0.5164, 0.4647, 0.7528], ["O", 0.9314, 0.0306, 0.6729], ["O", 0.5098, 0.8464, 0.1441], ["Sc", 0.8756, 0.8848, 0.5824], ["Nb", 0.4652, 0.4822, 0.2285], ["Nb", 0.8592, 0.6769, 0.7708], ["O", 0.162, 0.731, 0.9848], ["O", 0.264, 0.1618, 0.5948], ["Nb", 0.4282, 0.5968, 0.4864], ["O", 0.827, 0.2456, 0.3827], ["O", 0.5305, 0.6534, 0.5902], ["Nb", 0.1007, 0.1674, 0.9657], ["Sc", 0.6794, 0.3628, 0.4153], ["O", 0.9114, 0.5449, 0.6696], ["O", 0.6939, 0.4023, 0.5849], ["O", 0.8043, 0.6148, 0.1145], ["O", 0.1447, 0.311, 0.243], ["O", 0.1099, 0.5727, 0.1621], ["Nb", 0.1698, 0.8866, 0.0344], ["O", 0.8245, 0.0949, 0.8918], ["Nb", 0.191, 0.1418, 0.2667], ["Sc", 0.3563, 0.6896, 0.975], ["O", 0.9802, 0.1601, 0.068], ["O", 0.5008, 0.2485, 0.6311], ["O", 0.1068, 0.0003, 0.9237], ["O", 0.0205, 0.4421, 0.4547], ["O", 0.3424, 0.6012, 0.8227], ["O", 0.3422, 0.1671, 0.3325], ["Sc", 0.0496, 0.8782, 0.2914], ["Nb", 0.0049, 0.423, 0.6109], ["O", 0.3506, 0.5852, 0.1187], ["Nb", 0.5923, 0.9932, 0.0995], ["Sc", 0.5086, 0.1956, 0.2617], ["Sc", 0.8666, 0.0111, 0.0558], ["Sc", 0.6436, 0.7248, 0.088], ["O", 0.6121, 0.3561, 0.2393], ["Nb", 0.1603, 0.7648, 0.5582], ["O", 0.2388, 0.9012, 0.5868], ["O", 0.7308, 0.8846, 0.0673], ["Sc", 0.2165, 0.4271, 0.1392], ["Sc", 0.5971, 0.0907, 0.5429], ["Nb", 0.3196, 0.4787, 0.7144], ["Sc", 0.5459, 0.6433, 0.7823], ["O", 0.137, 0.7444, 0.3972], ["O", 0.3324, 0.8794, 0.9608], ["O", 0.5405, 0.2446, 0.8677], ["O", 0.7576, 0.01, 0.4837], ["O", 0.9406, 0.7338, 0.2629], ["O", 0.5343, 0.6836, 0.9559], ["O", 0.5838, 0.213, 0.42], ["O", 0.8922, 0.3792, 0.1716], ["O", 0.3755, 0.4509, 0.5651], ["O", 0.6714, 0.7612, 0.2946], ["O", 0.7817, 0.5075, 0.3382], ["O", 0.3143, 0.5044, 0.313], ["O", 0.7671, 0.3186, 0.8137], ["Sc", 0.9769, 0.3341, 0.3202], ["Nb", 0.8082, 0.6756, 0.3426], ["O", 0.5328, 0.4973, 0.3923], ["Sc", 0.3086, 0.0237, 0.485], ["O", 0.4774, 0.1319, 0.0864], ["O", 0.4568, 0.8063, 0.7652], ["O", 0.02, 0.7653, 0.6421], ["O", 0.7953, 0.8204, 0.7225], ["O", 0.0216, 0.2216, 0.836], ["O", 0.2071, 0.8293, 0.1918], ["O", 0.4007, 0.7207, 0.3694], ["O", 0.4617, 0.0359, 0.692], ["O", 0.0014, 0.8751, 0.0941], ["O", 0.4774, 0.9705, 0.461], ["O", 0.717, 0.1136, 0.0924], ["O", 0.883, 0.0064, 0.2455], ["O", 0.5643, 0.9779, 0.9237], ["O", 0.2014, 0.0689, 0.121], ["Nb", 0.8799, 0.0774, 0.387], ["Sc", 0.396, 0.245, 0.9755], ["O", 0.3999, 0.3509, 0.1427], ["O", 0.9388, 0.2779, 0.6293], ["O", 0.8273, 0.73, 0.4871], ["O", 0.2736, 0.6434, 0.5909], ["Nb", 0.4329, 0.9469, 0.8362], ["O", 0.9336, 0.6843, 0.9131], ["Nb", 0.6309, 0.3387, 0.7146], ["Nb", 0.3704, 0.1861, 0.712], ["Sc", 0.6976, 0.2249, 0.9517], ["Nb", 0.7474, 0.4566, 0.1521], ["O", 0.5869, 0.5729, 0.1682], ["O", 0.3265, 0.3327, 0.7979], ["O", 0.5792, 0.0247, 0.2626], ["O", 0.2116, 0.2954, 0.0076], ["Nb", 0.8713, 0.1594, 0.7455], ["O", 0.1517, 0.4497, 0.6897], ["O", 0.1927, 0.9952, 0.3517], ["Sc", 0.9842, 0.6833, 0.0833], ["Sc", 0.5202, 0.8606, 0.3254], ["O", 0.7191, 0.607, 0.8061]]}, "run_times": ["r²SCAN and HSE06 on the channel's crystal in our DFT code (4 atoms): 11 s on 16 vCPUs (Intel Xeon).", "melt and quench of the insulator on the channel with PET-MAD, 10 runs (285 atoms): 1,416 to 2,450 s each on 16 vCPUs (AMD EPYC).", "r²SCAN relaxation of the stack in our DFT code, 10 runs (375 atoms): 530 to 1,144 s each on 16 vCPUs (AMD EPYC, Intel Xeon).", "melt, quench and vibrations of the glass with PET-MAD, on its energy's gradient, 6 runs (102 atoms): 2,615 to 4,634 s each on 4 vCPUs (AMD EPYC).", "r²SCAN relaxation of the glass in our DFT code, 6 runs (102 atoms): 114 to 971 s each on 16 vCPUs (AMD EPYC, Intel Xeon).", "levels of the glass in our DFT code, once with HSE06 and twice with dielectric-dependent PBE0, 6 runs (102 atoms): 189 to 408 s each on 16 vCPUs (AMD EPYC, Intel Xeon)."]}